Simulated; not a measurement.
{"material": "amorphous SiO₂/largely crystalline HfO₂ with an oxide layer of 75% Ag and 25% B", "family": "dipole layers between amorphous silica and largely crystalline hafnia", "design": {"dopant": "B", "codopant": "Ag", "share": 75}, "added_cations_1e14_per_cm2": {"Ag": 5.44, "B": 1.81}, "method": "Learned potentials made this structure. NEP89 quenched the two films, and PET-MAD relaxed them, and then, with every mass set to 25 u, melted the middle of the stack at 5000 K, held it at 3200 K for 4.5 ps, cooled it to 1400 K in 9 ps and then to 100 K, and relaxed it. r²SCAN at 500 eV (PAW, Γ point, dipole correction) then relaxed it for up to 12 steps, towards 0.12 eV/Å. Atoms tagged 0 stayed where the potentials put them, and those tagged 2 moved as one body. The undoped stacks' and crystalline oxides' values were calculated beforehand in the DFT code, with the same PAW files. A threshold shift is the vacuum step of a blank, which is the same stack with a layer of HfO₂, less this stack's.", "check_against_measurements": "This method missed its check: for six elements, differences between mean shifts were 0.32 V off, where 0.25 was allowed and predicting no change gives 0.44. That supports a large change's direction, and not its size. The other quantities are unchecked. No measured shift was compared for Ag. No measured shift was compared for B.", "limits": "There is no silicon channel, gate metal or fixed charge, and the layer was put at the interface by hand. The potentials have no explicit long-range electrostatics. PET-MAD's energies favour large dipoles more than r²SCAN's do, so it probably exaggerates differences between layers. The slab's free faces can set its gap. The melt's height is fixed by an assumed volume for each oxide, which the added thickness mostly repeats.", "note": "This is one small glass. Its step scatters from glass to glass by 0.6 to 1.2 V, depending on the layer, so only the mean of many is a prediction. A state's shares are as the DFT code divides it among the atoms, and another division would give other shares.", "zero_of_the_shifts": "The blank only adds HfO₂ to HfO₂, which should shift nothing, yet its vacuum step lies 0.26 ± 0.05 V from that of the stack with no layer, for an unknown cause. So the zero of these shifts is unsure by about that much, and those from the blank were mostly more negative than the measured ones.", "threshold_shift_of_all_cells_V": {"mean": -0.777, "standard_error": 0.094, "cells": 124, "mean_from_the_stack_with_no_layer": -0.51}, "r2SCAN": {"vacuum_step_hafnia_less_silica_eV": -1.841, "slab_gap_eV": 2.376, "highest_filled_state_shares": {"Si": 0.03, "O": 0.35, "Hf": 0.0, "Ag": 0.62, "B": 0.0}, "lowest_empty_state_shares": {"Si": 0.01, "O": 0.5, "Hf": 0.13, "Ag": 0.34, "B": 0.01}, "threshold_shift_V": 0.99, "largest_force_left_eV_per_angstrom": 0.115, "dopants": {"Ag": {"effective_coordination_number": 2.81, "oxygen_bond_angstrom": 2.236, "share_of_its_oxygens_on_Si": 0.54, "share_of_its_oxygens_on_Hf": 0.62}, "B": {"effective_coordination_number": 2.94, "oxygen_bond_angstrom": 1.38, "share_of_its_oxygens_on_Si": 0.17, "share_of_its_oxygens_on_Hf": 0.83}}, "Si_O_Si_bridges": 43, "oxygens_on_one_Si": 10, "O_O_bonds": 0}, "structure_from_the_learned_potentials": {"cell_angstrom": [10.5, 10.5, 29.0], "elements": "Si O Si O O O O O O Si O O O O Si Si O Si O Si O O O O Si O Si Si O O Si O O Si Si Si O O O Si O Si O O O Si Si Si Si O O O O O O O O O O O Si Si O O Si O O Si O O O O O O O Hf Hf O O Hf O O O Hf O O Hf O Hf O O Hf O Hf O O Hf Hf O O Hf O O Hf O O O O Hf Hf Hf O O O O O Hf O Hf O O O O O O O O Hf Hf O O O Hf Hf Hf O O O O O O Hf Hf O O O Ag B Ag Ag B O Ag O O Ag O Ag", "tags": "00010100001101010001111001111001111101100101001000011001000111011110001111212111112121212121211111221211212122221112212222211211122122121222122211111111111111", "positions_angstrom": [[9.522, 5.212, 6.697], [1.116, 10.161, 7.908], [8.882, 2.516, 6.69], [2.076, 9.95, 12.49], [2.77, 6.05, 5.865], [0.149, 2.842, 12.002], [8.828, 3.955, 5.913], [6.67, 3.954, 9.263], [2.35, 8.626, 5.983], [1.227, 9.735, 6.318], [10.007, 0.676, 13.313], [5.456, 4.116, 15.967], [7.623, 1.512, 6.423], [4.605, 8.291, 10.356], [9.323, 7.994, 6.637], [3.343, 4.422, 9.438], [2.025, 3.406, 5.602], [4.542, 7.228, 9.148], [2.175, 1.933, 7.653], [2.967, 0.336, 11.444], [8.788, 1.092, 10.905], [0.766, 1.832, 9.774], [2.584, 1.918, 11.751], [5.944, 7.46, 8.329], [6.15, 8.318, 6.949], [4.535, 0.036, 11.677], [9.838, 6.676, 14.227], [9.855, 7.709, 9.789], [2.699, 0.187, 9.845], [8.635, 5.38, 8.065], [1.447, 2.0, 6.196], [6.857, 9.801, 10.661], [6.188, 2.5, 11.267], [9.433, 1.761, 12.243], [8.558, 5.63, 11.463], [1.382, 2.744, 10.974], [1.71, 0.561, 5.475], [4.233, 3.099, 9.682], [5.789, 8.394, 12.673], [3.375, 7.465, 6.433], [9.518, 6.581, 5.855], [6.897, 3.391, 12.429], [7.717, 8.217, 6.529], [4.19, 5.767, 9.828], [3.365, 7.484, 8.058], [2.111, 4.739, 6.578], [2.174, 5.704, 14.751], [8.258, 4.146, 9.04], [6.875, 0.624, 7.589], [3.033, 4.495, 7.874], [9.944, 7.774, 8.143], [8.239, 2.63, 12.903], [0.54, 5.69, 14.756], [5.924, 9.937, 7.042], [8.842, 2.826, 8.288], [0.735, 7.192, 10.3], [4.935, 7.755, 5.978], [0.576, 4.932, 7.077], [10.242, 9.147, 5.948], [9.442, 6.059, 12.755], [8.299, 10.272, 10.07], [5.777, 2.691, 9.696], [5.98, 1.523, 8.582], [9.49, 9.233, 10.274], [5.495, 9.243, 11.342], [8.527, 6.884, 10.442], [10.375, 8.238, 14.184], [1.67, 0.915, 8.805], [10.326, 1.927, 6.318], [8.086, 10.448, 8.435], [2.023, 4.124, 10.377], [1.682, 9.866, 16.128], [6.46, 1.252, 17.652], [4.846, 6.357, 19.914], [1.349, 4.676, 23.521], [0.897, 10.021, 14.048], [8.354, 6.121, 21.99], [6.623, 8.945, 18.516], [3.728, 8.969, 18.791], [10.235, 7.219, 19.177], [5.914, 3.408, 13.752], [1.39, 1.009, 19.776], [6.597, 2.286, 21.515], [9.999, 0.486, 19.145], [1.343, 2.233, 23.458], [2.84, 5.284, 13.327], [3.098, 3.528, 23.097], [1.34, 6.196, 19.948], [6.599, 3.535, 23.101], [2.12, 1.23, 14.977], [4.852, 9.927, 23.517], [3.089, 2.018, 19.217], [10.096, 7.528, 21.5], [3.027, 7.223, 19.433], [8.249, 1.097, 19.861], [9.672, 9.097, 18.862], [6.598, 7.191, 19.347], [5.168, 10.125, 17.977], [6.602, 10.255, 21.704], [8.355, 9.933, 23.515], [6.606, 2.413, 19.331], [3.102, 4.999, 21.705], [9.67, 5.931, 17.709], [2.907, 8.305, 16.695], [10.099, 10.254, 21.693], [7.847, 3.45, 18.096], [3.097, 2.278, 21.509], [7.797, 0.14, 15.516], [4.852, 0.87, 21.995], [10.102, 8.782, 23.083], [1.35, 0.867, 21.982], [10.091, 2.282, 21.503], [1.479, 7.844, 18.121], [2.515, 3.669, 18.358], [8.371, 6.493, 19.878], [8.35, 2.24, 23.466], [4.852, 6.118, 21.994], [7.659, 3.5, 15.448], [3.104, 8.781, 23.087], [6.612, 7.534, 21.508], [3.106, 7.527, 21.504], [3.104, 10.251, 21.696], [4.846, 4.679, 23.525], [4.933, 3.419, 18.854], [3.693, 6.503, 17.606], [1.352, 7.485, 23.453], [4.863, 0.982, 19.728], [8.058, 5.154, 16.876], [8.062, 1.718, 16.533], [8.362, 7.49, 23.465], [6.601, 5.006, 21.711], [2.626, 7.235, 15.082], [8.35, 0.874, 21.989], [1.351, 6.113, 21.986], [4.073, 4.592, 17.354], [4.845, 2.236, 23.471], [6.59, 6.1, 17.664], [4.857, 7.486, 23.463], [8.351, 4.684, 23.522], [10.101, 5.0, 21.701], [2.681, 4.618, 15.851], [6.607, 8.783, 23.093], [10.098, 3.53, 23.093], [1.353, 9.927, 23.508], [4.576, 9.327, 16.29], [8.577, 6.441, 15.259], [8.259, 8.538, 16.262], [2.341, 0.644, 16.177], [0.712, 4.479, 17.534], [6.63, 9.541, 14.199], [6.313, 3.676, 15.038], [3.067, 1.038, 17.321], [1.75, 6.356, 11.835], [8.998, 4.372, 10.476], [9.787, 1.314, 17.392], [3.208, 2.956, 13.954], [7.159, 4.973, 12.073], [4.445, 6.743, 12.946]]}, "structure_after_r2SCAN": {"cell_angstrom": [10.5, 10.5, 29.0], "elements": "Si O Si O O O O O O Si O O O O Si Si O Si O Si O O O O Si O Si Si O O Si O O Si Si Si O O O Si O Si O O O Si Si Si Si O O O O O O O O O O O Si Si O O Si O O Si O O O O O O O Hf Hf O O Hf O O O Hf O O Hf O Hf O O Hf O Hf O O Hf Hf O O Hf O O Hf O O O O Hf Hf Hf O O O O O Hf O Hf O O O O O O O O Hf Hf O O O Hf Hf Hf O O O O O O Hf Hf O O O Ag B Ag Ag B O Ag O O Ag O Ag", "tags": "00010100001101010001111001111001111101100101001000011001000111011110001111212111112121212121211111221211212122221112212222211211122122121222122211111111111111", "positions_angstrom": [[9.522, 5.212, 6.697], [1.116, 10.161, 7.908], [8.882, 2.516, 6.69], [2.023, 9.942, 12.423], [2.77, 6.05, 5.865], [0.136, 2.864, 11.976], [8.828, 3.955, 5.913], [6.67, 3.954, 9.263], [2.35, 8.626, 5.983], [1.227, 9.735, 6.318], [9.938, 0.694, 13.24], [5.387, 4.182, 15.852], [7.623, 1.512, 6.423], [4.594, 8.301, 10.345], [9.323, 7.994, 6.637], [3.34, 4.425, 9.434], [2.025, 3.406, 5.602], [4.542, 7.228, 9.148], [2.175, 1.933, 7.653], [2.962, 0.329, 11.425], [8.758, 1.137, 10.852], [0.762, 1.821, 9.776], [2.577, 1.911, 11.731], [5.944, 7.46, 8.329], [6.15, 8.318, 6.949], [4.514, 0.004, 11.716], [9.762, 6.708, 14.156], [9.808, 7.724, 9.78], [2.729, 0.201, 9.82], [8.635, 5.38, 8.065], [1.447, 2.0, 6.196], [6.828, 9.835, 10.647], [6.169, 2.469, 11.234], [9.398, 1.805, 12.188], [8.492, 5.656, 11.415], [1.379, 2.748, 10.964], [1.71, 0.561, 5.475], [4.227, 3.104, 9.665], [5.844, 8.348, 12.63], [3.375, 7.465, 6.433], [9.518, 6.581, 5.855], [6.853, 3.4, 12.366], [7.717, 8.217, 6.529], [4.194, 5.767, 9.826], [3.365, 7.484, 8.058], [2.111, 4.739, 6.578], [2.096, 5.706, 14.625], [8.258, 4.146, 9.04], [6.875, 0.624, 7.589], [3.033, 4.495, 7.874], [9.944, 7.774, 8.143], [8.213, 2.681, 12.855], [0.46, 5.699, 14.656], [5.924, 9.937, 7.042], [8.842, 2.826, 8.288], [0.669, 7.191, 10.31], [4.935, 7.755, 5.978], [0.576, 4.932, 7.077], [10.242, 9.147, 5.948], [9.354, 6.095, 12.701], [8.278, 10.288, 10.064], [5.767, 2.694, 9.673], [5.98, 1.523, 8.582], [9.459, 9.241, 10.293], [5.491, 9.237, 11.339], [8.461, 6.901, 10.388], [10.294, 8.264, 14.123], [1.67, 0.915, 8.805], [10.326, 1.927, 6.318], [8.086, 10.448, 8.435], [2.018, 4.124, 10.366], [1.606, 9.904, 16.007], [6.383, 1.277, 17.446], [4.717, 6.382, 19.732], [1.217, 4.709, 23.332], [0.822, 10.042, 13.951], [8.222, 6.154, 21.802], [6.51, 8.982, 18.292], [3.623, 9.0, 18.605], [10.12, 7.237, 18.985], [5.829, 3.398, 13.659], [1.272, 1.027, 19.607], [6.466, 2.319, 21.326], [9.889, 0.51, 18.986], [1.211, 2.266, 23.269], [2.814, 5.267, 13.238], [2.966, 3.562, 22.908], [1.214, 6.228, 19.762], [6.467, 3.569, 22.912], [1.99, 1.282, 14.85], [4.72, 9.96, 23.329], [2.981, 2.052, 19.052], [9.964, 7.561, 21.311], [2.901, 7.266, 19.251], [8.127, 1.104, 19.683], [9.555, 9.123, 18.612], [6.46, 7.249, 19.167], [5.052, 10.181, 17.784], [6.47, 10.288, 21.515], [8.223, 9.966, 23.326], [6.504, 2.43, 19.14], [2.97, 5.033, 21.517], [9.564, 5.906, 17.576], [2.818, 8.33, 16.527], [9.967, 10.288, 21.505], [7.735, 3.494, 17.959], [2.965, 2.312, 21.321], [7.87, 0.193, 15.366], [4.72, 0.903, 21.806], [9.97, 8.815, 22.895], [1.218, 0.9, 21.794], [9.959, 2.315, 21.315], [1.363, 7.887, 17.953], [2.414, 3.724, 18.247], [8.233, 6.554, 19.695], [8.218, 2.273, 23.278], [4.72, 6.151, 21.805], [7.577, 3.558, 15.316], [2.972, 8.814, 22.899], [6.48, 7.567, 21.32], [2.974, 7.56, 21.316], [2.972, 10.284, 21.508], [4.714, 4.712, 23.337], [4.819, 3.424, 18.694], [3.569, 6.539, 17.441], [1.22, 7.518, 23.264], [4.751, 0.996, 19.547], [7.925, 5.204, 16.73], [8.016, 1.774, 16.371], [8.23, 7.523, 23.277], [6.469, 5.039, 21.523], [2.537, 7.246, 14.936], [8.218, 0.907, 21.8], [1.219, 6.146, 21.798], [3.98, 4.638, 17.219], [4.713, 2.269, 23.282], [6.453, 6.147, 17.507], [4.725, 7.519, 23.275], [8.22, 4.717, 23.333], [9.969, 5.033, 21.512], [2.59, 4.635, 15.744], [6.475, 8.816, 22.905], [9.966, 3.563, 22.904], [1.221, 9.96, 23.319], [4.453, 9.388, 16.108], [8.49, 6.498, 15.176], [8.332, 8.634, 16.357], [2.241, 0.69, 16.038], [0.564, 4.397, 17.415], [6.822, 9.464, 14.09], [6.23, 3.717, 14.925], [2.986, 1.09, 17.163], [1.771, 6.405, 11.776], [8.982, 4.387, 10.476], [9.724, 1.41, 17.275], [3.197, 2.958, 13.882], [7.088, 4.984, 12.008], [4.46, 6.715, 12.896]]}, "run_times": ["melt and quench of 2 cells with the learned potential PET-MAD, 64 runs (158 atoms): 3,214 to 6,331 s each on 4 vCPUs (AMD EPYC, Intel Xeon).", "r²SCAN relaxation, 126 runs (158 atoms): 135 to 856 s each on 16 vCPUs (AMD EPYC, Intel Xeon).", "HSE06 single point, 4 runs (158 atoms): 378 to 540 s each on 16 vCPUs (AMD EPYC)."]}